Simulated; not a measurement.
{"material": "amorphous CaSiO₃ on 4H-SiC", "family": "amorphous insulators on GaN and silicon carbide", "design": {"channel": "4H-SiC", "host": "Si", "guest": "Ca", "share": 0.5, "nitrogen": 0}, "what": "one periodic stack of amorphous CaSiO₃ and 4H-SiC(0001), with two interfaces", "formula": "Ca21C120H24O75Si141", "method": "Quenched from the melt with the learned potential PET-MAD, and partly relaxed in r²SCAN with the channel's inner planes held. The barriers use this stack's line-up, HSE06 edges for the channel, and dielectric-dependent PBE0 edges for the vibrating glass. The channel is two mirrored halves, whose backs are capped with hydrogen and face each other across a gap.", "check_against_measurements": {"summary": "Barriers for holes were compared with 18 photoemission values from three groups, mostly of simple oxides on GaN. A change of insulator within one group's values was 0.63 eV off, against 1.03 eV for predicting no change, but among the metal oxides alone it was hardly better than predicting no change. Barriers for electrons failed the same check (1.6 eV off, no better than no change), and oxynitrides, the interface's own dipole and the other properties are unchecked.", "properties": {"barrier for holes": {"bar": "missed, with an error in a change of 0.63 eV, where 0.5 was allowed and predicting no change gives 1.03", "least_change_taken_as_resolved": "0.65 eV"}}, "failed": {"barrier for electrons": "an error in a change of 1.63 eV, against a bar of 0.50 and 1.60 for predicting no change"}}, "known_limit": "Against 12 measured cases on GaN and SiC, ten of this method's conduction edges were within about 0.8 eV, as often high as low. MgO's was about 3 eV too low, and that of an oxide of Al and Ti 1.5 eV too high. So a change in the barrier for electrons between insulators was no better than predicting none.", "caveats": ["By our own rule, a cell is partly crystallised if its cations' strongest Bragg peak is over half a perfect crystal's. Glassy ones have 0.15 to 0.4 of it, and some lie between.", "The hybrid's gaps of these glasses can miss those of real films by about 2 eV either way. Silica's is 9.9 eV against a measured 8.9 (Afanas'ev and Stesmans, 2000), and MgO's barriers on GaN are 2.3 eV for holes and 0.1 for electrons, against a measured 1.2 and 2.8 (Supardan and colleagues, 2019)."], "against_photoemission": "This very pair wasn't compared. In the check's SiO₂ on 4H-SiC, the insulator's conduction edge over the channel's valence edge is 0.13 eV above one group's measured value, and the barrier for holes is 0.88 eV above one group's measured value. This design may miss by another amount.", "quench_ps": 13.8, "partly_crystallised": false, "strongest_bragg_peak_of_the_cations": 0.27, "barriers_ev": {"electrons": 2.41, "holes": 1.795}, "r2scan_gap_at_one_k_point_ev": 1.847, "largest_force_left_ev_angstrom": 0.029, "structure_from_learned_potential": {"lattice_angstrom": [[9.228, 5.328, 0.0], [-9.228, 5.328, 0.0], [0.0, 0.0, 47.471]], "sites_fractional": [["Si", 0.0043, 0.5035, 0.5805], ["Si", 0.1716, 0.8414, 0.5785], ["Si", 0.9953, 0.9985, 0.576], ["Si", 0.1695, 0.334, 0.5795], ["Si", 0.3342, 0.6674, 0.5789], ["Si", 0.3337, 0.1676, 0.5774], ["Si", 0.5019, 0.501, 0.5794], ["Si", 0.6651, 0.8327, 0.5752], ["Si", 0.5048, 0.0022, 0.5756], ["Si", 0.6665, 0.3303, 0.5765], ["Si", 0.8336, 0.6677, 0.5756], ["Si", 0.8358, 0.1691, 0.5757], ["C", 0.1671, 0.6704, 0.5659], ["C", 0.3372, 0.0027, 0.564], ["C", 0.165, 0.1652, 0.5647], ["C", 0.335, 0.5004, 0.5651], ["C", 0.4996, 0.8334, 0.5638], ["C", 0.501, 0.3341, 0.5648], ["C", 0.6665, 0.6661, 0.5633], ["C", 0.8323, 0.0013, 0.5628], ["C", 0.6694, 0.1682, 0.5625], ["C", 0.8349, 0.4999, 0.5656], ["C", 0.002, 0.8347, 0.564], ["C", 0.0035, 0.3373, 0.5653], ["Si", 0.1663, 0.667, 0.5252], ["Si", 0.3337, 0.0002, 0.5242], ["Si", 0.1663, 0.1667, 0.5246], ["Si", 0.3336, 0.4999, 0.5251], ["Si", 0.4994, 0.8328, 0.524], ["Si", 0.4999, 0.3336, 0.5246], ["Si", 0.6659, 0.6659, 0.5239], ["Si", 0.8332, 0.0004, 0.5235], ["Si", 0.667, 0.1669, 0.5234], ["Si", 0.834, 0.4999, 0.5246], ["Si", 0.0008, 0.8337, 0.5241], ["Si", 0.0013, 0.335, 0.5249], ["C", 0.1667, 0.5, 0.5111], ["C", 0.3333, 0.8333, 0.5111], ["C", 0.1667, 1.0, 0.5111], ["C", 0.3333, 0.3333, 0.5111], ["C", 0.5, 0.6667, 0.5111], ["C", 0.5, 0.1667, 0.5111], ["C", 0.6667, 0.5, 0.5111], ["C", 0.8333, 0.8333, 0.5111], ["C", 0.6667, 1.0, 0.5111], ["C", 0.8333, 0.3333, 0.5111], ["C", 0.0, 0.6667, 0.5111], ["C", 0.0, 0.1667, 0.5111], ["Si", 0.1667, 0.5, 0.4712], ["Si", 0.3333, 0.8333, 0.4712], ["Si", 0.1667, 1.0, 0.4712], ["Si", 0.3333, 0.3333, 0.4712], ["Si", 0.5, 0.6667, 0.4712], ["Si", 0.5, 0.1667, 0.4712], ["Si", 0.6667, 0.5, 0.4712], ["Si", 0.8333, 0.8333, 0.4712], ["Si", 0.6667, 1.0, 0.4712], ["Si", 0.8333, 0.3333, 0.4712], ["Si", 0.0, 0.6667, 0.4712], ["Si", 0.0, 0.1667, 0.4712], ["C", 0.1667, 0.6667, 0.4579], ["C", 0.3333, 0.0, 0.4579], ["C", 0.1667, 0.1667, 0.4579], ["C", 0.3333, 0.5, 0.4579], ["C", 0.5, 0.8333, 0.4579], ["C", 0.5, 0.3333, 0.4579], ["C", 0.6667, 0.6667, 0.4579], ["C", 0.8333, 0.0, 0.4579], ["C", 0.6667, 0.1667, 0.4579], ["C", 0.8333, 0.5, 0.4579], ["C", 0.0, 0.8333, 0.4579], ["C", 0.0, 0.3333, 0.4579], ["Si", 0.1667, 0.6667, 0.4181], ["Si", 0.3333, 0.0, 0.4181], ["Si", 0.1667, 0.1667, 0.4181], ["Si", 0.3333, 0.5, 0.4181], ["Si", 0.5, 0.8333, 0.4181], ["Si", 0.5, 0.3333, 0.4181], ["Si", 0.6667, 0.6667, 0.4181], ["Si", 0.8333, 0.0, 0.4181], ["Si", 0.6667, 0.1667, 0.4181], ["Si", 0.8333, 0.5, 0.4181], ["Si", 0.0, 0.8333, 0.4181], ["Si", 0.0, 0.3333, 0.4181], ["C", 1.0, 0.5, 0.405], ["C", 0.1667, 0.8333, 0.405], ["C", 0.0, 0.0, 0.405], ["C", 0.1667, 0.3333, 0.405], ["C", 0.3333, 0.6667, 0.405], ["C", 0.3333, 0.1667, 0.405], ["C", 0.5, 0.5, 0.405], ["C", 0.6667, 0.8333, 0.405], ["C", 0.5, 1.0, 0.405], ["C", 0.6667, 0.3333, 0.405], ["C", 0.8333, 0.6667, 0.405], ["C", 0.8333, 0.1667, 0.405], ["Si", 1.0, 0.5, 0.3651], ["Si", 0.1667, 0.8333, 0.3651], ["Si", 0.0, 0.0, 0.3651], ["Si", 0.1667, 0.3333, 0.3651], ["Si", 0.3333, 0.6667, 0.3651], ["Si", 0.3333, 0.1667, 0.3651], ["Si", 0.5, 0.5, 0.3651], ["Si", 0.6667, 0.8333, 0.3651], ["Si", 0.5, 1.0, 0.3651], ["Si", 0.6667, 0.3333, 0.3651], ["Si", 0.8333, 0.6667, 0.3651], ["Si", 0.8333, 0.1667, 0.3651], ["C", 0.1667, 0.6667, 0.3518], ["C", 0.3333, 0.0, 0.3518], ["C", 0.1667, 0.1667, 0.3518], ["C", 0.3333, 0.5, 0.3518], ["C", 0.5, 0.8333, 0.3518], ["C", 0.5, 0.3333, 0.3518], ["C", 0.6667, 0.6667, 0.3518], ["C", 0.8333, 0.0, 0.3518], ["C", 0.6667, 0.1667, 0.3518], ["C", 0.8333, 0.5, 0.3518], ["C", 0.0, 0.8333, 0.3518], ["C", 0.0, 0.3333, 0.3518], ["H", 0.1667, 0.6667, 0.3293], ["H", 0.3333, 0.0, 0.3293], ["H", 0.1667, 0.1667, 0.3293], ["H", 0.3333, 0.5, 0.3293], ["H", 0.5, 0.8333, 0.3293], ["H", 0.5, 0.3333, 0.3293], ["H", 0.6667, 0.6667, 0.3293], ["H", 0.8333, 0.0, 0.3293], ["H", 0.6667, 0.1667, 0.3293], ["H", 0.8333, 0.5, 0.3293], ["H", 0.0, 0.8333, 0.3293], ["H", 0.0, 0.3333, 0.3293], ["Si", 0.0024, 0.5059, 0.0001], ["Si", 0.1632, 0.8336, 0.0011], ["Si", 0.9962, 0.0002, 0.0007], ["Si", 0.174, 0.3456, 0.998], ["Si", 0.3295, 0.6705, 0.9998], ["Si", 0.3283, 0.1708, 0.9991], ["Si", 0.5013, 0.5066, 1.0], ["Si", 0.6709, 0.8363, 0.0005], ["Si", 0.5018, 0.005, 0.0068], ["Si", 0.6679, 0.337, 0.9968], ["Si", 0.8316, 0.6698, 0.0004], ["Si", 0.8373, 0.1686, 0.9988], ["C", 0.1662, 0.6701, 0.0145], ["C", 0.3324, 0.0031, 0.0124], ["C", 0.1637, 0.1716, 0.0122], ["C", 0.335, 0.5078, 0.0135], ["C", 0.5008, 0.8358, 0.0119], ["C", 0.4996, 0.3343, 0.0119], ["C", 0.6681, 0.6706, 0.0144], ["C", 0.8328, 0.0028, 0.0142], ["C", 0.669, 0.1715, 0.0125], ["C", 0.8331, 0.5024, 0.012], ["C", 0.0, 0.8356, 0.014], ["C", 0.0031, 0.3388, 0.0121], ["Si", 0.1658, 0.6662, 0.0536], ["Si", 0.3328, 0.0009, 0.0536], ["Si", 0.1661, 0.1685, 0.0525], ["Si", 0.3329, 0.501, 0.0529], ["Si", 0.5003, 0.8327, 0.0534], ["Si", 0.5001, 0.3337, 0.0522], ["Si", 0.6673, 0.6673, 0.0534], ["Si", 0.8338, 0.0006, 0.0533], ["Si", 0.6677, 0.1684, 0.0532], ["Si", 0.8329, 0.5004, 0.0525], ["Si", 0.9994, 0.8331, 0.0534], ["Si", 0.0012, 0.3344, 0.0524], ["C", 0.1667, 0.5, 0.0662], ["C", 0.3333, 0.8333, 0.0662], ["C", 0.1667, 1.0, 0.0662], ["C", 0.3333, 0.3333, 0.0662], ["C", 0.5, 0.6667, 0.0662], ["C", 0.5, 0.1667, 0.0662], ["C", 0.6667, 0.5, 0.0662], ["C", 0.8333, 0.8333, 0.0662], ["C", 0.6667, 1.0, 0.0662], ["C", 0.8333, 0.3333, 0.0662], ["C", 0.0, 0.6667, 0.0662], ["C", 0.0, 0.1667, 0.0662], ["Si", 0.1667, 0.5, 0.1061], ["Si", 0.3333, 0.8333, 0.1061], ["Si", 0.1667, 1.0, 0.1061], ["Si", 0.3333, 0.3333, 0.1061], ["Si", 0.5, 0.6667, 0.1061], ["Si", 0.5, 0.1667, 0.1061], ["Si", 0.6667, 0.5, 0.1061], ["Si", 0.8333, 0.8333, 0.1061], ["Si", 0.6667, 1.0, 0.1061], ["Si", 0.8333, 0.3333, 0.1061], ["Si", 0.0, 0.6667, 0.1061], ["Si", 0.0, 0.1667, 0.1061], ["C", 0.1667, 0.6667, 0.1194], ["C", 0.3333, 0.0, 0.1194], ["C", 0.1667, 0.1667, 0.1194], ["C", 0.3333, 0.5, 0.1194], ["C", 0.5, 0.8333, 0.1194], ["C", 0.5, 0.3333, 0.1194], ["C", 0.6667, 0.6667, 0.1194], ["C", 0.8333, 0.0, 0.1194], ["C", 0.6667, 0.1667, 0.1194], ["C", 0.8333, 0.5, 0.1194], ["C", 0.0, 0.8333, 0.1194], ["C", 0.0, 0.3333, 0.1194], ["Si", 0.1667, 0.6667, 0.1591], ["Si", 0.3333, 0.0, 0.1591], ["Si", 0.1667, 0.1667, 0.1591], ["Si", 0.3333, 0.5, 0.1591], ["Si", 0.5, 0.8333, 0.1591], ["Si", 0.5, 0.3333, 0.1591], ["Si", 0.6667, 0.6667, 0.1591], ["Si", 0.8333, 0.0, 0.1591], ["Si", 0.6667, 0.1667, 0.1591], ["Si", 0.8333, 0.5, 0.1591], ["Si", 0.0, 0.8333, 0.1591], ["Si", 0.0, 0.3333, 0.1591], ["C", 1.0, 0.5, 0.1723], ["C", 0.1667, 0.8333, 0.1723], ["C", 0.0, 0.0, 0.1723], ["C", 0.1667, 0.3333, 0.1723], ["C", 0.3333, 0.6667, 0.1723], ["C", 0.3333, 0.1667, 0.1723], ["C", 0.5, 0.5, 0.1723], ["C", 0.6667, 0.8333, 0.1723], ["C", 0.5, 1.0, 0.1723], ["C", 0.6667, 0.3333, 0.1723], ["C", 0.8333, 0.6667, 0.1723], ["C", 0.8333, 0.1667, 0.1723], ["Si", 1.0, 0.5, 0.2122], ["Si", 0.1667, 0.8333, 0.2122], ["Si", 0.0, 0.0, 0.2122], ["Si", 0.1667, 0.3333, 0.2122], ["Si", 0.3333, 0.6667, 0.2122], ["Si", 0.3333, 0.1667, 0.2122], ["Si", 0.5, 0.5, 0.2122], ["Si", 0.6667, 0.8333, 0.2122], ["Si", 0.5, 1.0, 0.2122], ["Si", 0.6667, 0.3333, 0.2122], ["Si", 0.8333, 0.6667, 0.2122], ["Si", 0.8333, 0.1667, 0.2122], ["C", 0.1667, 0.6667, 0.2254], ["C", 0.3333, 0.0, 0.2254], ["C", 0.1667, 0.1667, 0.2254], ["C", 0.3333, 0.5, 0.2254], ["C", 0.5, 0.8333, 0.2254], ["C", 0.5, 0.3333, 0.2254], ["C", 0.6667, 0.6667, 0.2254], ["C", 0.8333, 0.0, 0.2254], ["C", 0.6667, 0.1667, 0.2254], ["C", 0.8333, 0.5, 0.2254], ["C", 0.0, 0.8333, 0.2254], ["C", 0.0, 0.3333, 0.2254], ["H", 0.1667, 0.6667, 0.248], ["H", 0.3333, 0.0, 0.248], ["H", 0.1667, 0.1667, 0.248], ["H", 0.3333, 0.5, 0.248], ["H", 0.5, 0.8333, 0.248], ["H", 0.5, 0.3333, 0.248], ["H", 0.6667, 0.6667, 0.248], ["H", 0.8333, 0.0, 0.248], ["H", 0.6667, 0.1667, 0.248], ["H", 0.8333, 0.5, 0.248], ["H", 0.0, 0.8333, 0.248], ["H", 0.0, 0.3333, 0.248], ["O", 0.003, 0.5078, 0.615], ["O", 0.4862, 0.6406, 0.7953], ["Ca", 0.3419, 0.5121, 0.6425], ["O", 0.985, 0.5895, 0.8173], ["Si", 0.8272, 0.8318, 0.9529], ["O", 0.7547, 0.9466, 0.6908], ["O", 0.0859, 0.1089, 0.9227], ["Ca", 0.2978, 0.1429, 0.6926], ["O", 0.6691, 0.3059, 0.6116], ["O", 0.4767, 0.5901, 0.8493], ["Si", 0.2749, 0.4296, 0.9317], ["O", 0.3578, 0.422, 0.6871], ["O", 0.8108, 0.8186, 0.9193], ["O", 0.8834, 0.9647, 0.7359], ["Si", 0.3528, 0.1283, 0.8258], ["O", 0.5181, 0.7442, 0.6635], ["O", 0.0463, 0.1484, 0.6954], ["Si", 0.9599, 0.9877, 0.7662], ["O", 0.0156, 0.5494, 0.8729], ["Ca", 0.3643, 0.4075, 0.773], ["Ca", 0.0344, 0.4334, 0.7875], ["O", 0.4075, 0.2008, 0.8563], ["O", 0.0848, 0.1759, 0.8716], ["Si", 0.9282, 0.47, 0.8426], ["Si", 0.3773, 0.8605, 0.8453], ["O", 0.9492, 0.1294, 0.7788], ["Ca", 0.1823, 0.0323, 0.8761], ["O", 0.3434, 0.3225, 0.9244], ["O", 0.6838, 0.1579, 0.6572], ["Si", 0.6746, 0.1619, 0.6246], ["O", 0.7776, 0.7946, 0.8643], ["O", 0.8259, 0.6856, 0.9655], ["O", 0.7878, 0.0526, 0.8214], ["O", 0.8312, 0.6852, 0.6108], ["Ca", 0.5399, 0.1464, 0.7725], ["O", 0.0256, 0.5326, 0.9648], ["O", 0.2006, 0.3756, 0.9642], ["Ca", 0.7492, 0.3021, 0.6928], ["O", 0.7865, 0.2525, 0.7833], ["O", 0.3864, 0.9862, 0.8235], ["Si", 0.2486, 0.0239, 0.6338], ["O", 0.1239, 0.0233, 0.6531], ["O", 0.6877, 0.8367, 0.9661], ["O", 0.9657, 0.3444, 0.8354], ["Ca", 0.8805, 0.3248, 0.9345], ["O", 0.1289, 0.0258, 0.7625], ["Ca", 0.5784, 0.4325, 0.8553], ["O", 0.2984, 0.1507, 0.9657], ["O", 0.3398, 0.6756, 0.6123], ["Si", 0.5138, 0.4702, 0.703], ["O", 0.8192, 0.1646, 0.6107], ["Si", 0.7785, 0.0995, 0.7888], ["Si", 0.8874, 0.0716, 0.7105], ["Ca", 0.701, 0.8111, 0.8193], ["O", 0.9985, 0.7783, 0.8892], ["O", 0.3611, 0.0307, 0.6569], ["O", 0.5141, 0.5008, 0.6134], ["Si", 0.1031, 0.7053, 0.8869], ["O", 0.2414, 0.854, 0.7656], ["O", 0.2998, 0.0543, 0.9151], ["Ca", 0.3893, 0.7464, 0.7663], ["O", 0.4325, 0.2404, 0.8003], ["O", 0.709, 0.5646, 0.8956], ["O", 0.3276, 0.1604, 0.6117], ["Ca", 0.591, 0.4477, 0.935], ["O", 0.218, 0.5057, 0.7536], ["O", 0.8609, 0.2048, 0.7177], ["O", 0.3877, 0.5835, 0.9199], ["O", 0.7574, 0.3855, 0.8509], ["Ca", 0.3922, 0.8433, 0.6468], ["O", 0.5755, 0.375, 0.6866], ["Ca", 0.1453, 0.3918, 0.7096], ["O", 0.2384, 0.8212, 0.8672], ["Si", 0.0306, 0.1981, 0.9014], ["O", 0.9706, 0.9669, 0.9669], ["O", 0.4907, 0.4392, 0.7357], ["O", 0.6786, 0.83, 0.6099], ["Si", 0.8162, 0.8228, 0.6223], ["O", 0.1755, 0.0441, 0.8258], ["Ca", 0.5404, 0.734, 0.8889], ["O", 0.8817, 0.5106, 0.6644], ["Ca", 0.0293, 0.7911, 0.6767], ["O", 0.1566, 0.6887, 0.6595], ["Ca", 0.062, 0.1991, 0.8275], ["O", 0.5313, 0.0197, 0.6104], ["O", 0.1694, 0.3261, 0.6132], ["Ca", 0.6732, 0.4789, 0.6436], ["O", 0.1539, 0.6876, 0.9185], ["Si", 0.2512, 0.1467, 0.9325], ["O", 0.2431, 0.4283, 0.814], ["O", 0.5236, 0.9088, 0.8623], ["Ca", 0.0804, 0.8246, 0.802], ["Ca", 0.7446, 0.1569, 0.8582], ["O", 0.5056, 0.5198, 0.9671], ["O", 0.1175, 0.365, 0.9148], ["Si", 0.8247, 0.734, 0.8906], ["Si", 0.6656, 0.7832, 0.6783], ["O", 0.0706, 0.4092, 0.6627], ["O", 0.3304, 0.7134, 0.8261], ["O", 0.3829, 0.1025, 0.7366], ["O", 0.6268, 0.9716, 0.7756], ["Si", 0.0317, 0.5284, 0.6502], ["O", 0.1434, 0.903, 0.7143], ["O", 0.3094, 0.6883, 0.9656], ["O", 0.6833, 0.3402, 0.963], ["O", 0.7972, 0.7909, 0.6557], ["Si", 0.378, 0.5837, 0.8229], ["Si", 0.2254, 0.9646, 0.7439], ["O", 0.8877, 0.8573, 0.7887], ["O", 0.6398, 0.6456, 0.6975], ["O", 0.8648, 0.1651, 0.9005], ["O", 0.8387, 0.1671, 0.9657], ["Si", 0.1662, 0.6852, 0.9521], ["Ca", 0.0166, 0.1759, 0.6467], ["O", 0.1857, 0.8762, 0.6129], ["O", 0.9571, 0.9728, 0.6108], ["O", 0.1586, 0.8197, 0.9666]]}, "structure_after_r2scan": {"lattice_angstrom": [[9.228, 5.328, 0.0], [-9.228, 5.328, 0.0], [0.0, 0.0, 47.471]], "sites_fractional": [["Si", 0.0032, 0.5009, 0.5803], ["Si", 0.1707, 0.8387, 0.5782], ["Si", 0.9945, 0.9963, 0.576], ["Si", 0.1682, 0.3315, 0.5793], ["Si", 0.3336, 0.6654, 0.5788], ["Si", 0.3325, 0.165, 0.5773], ["Si", 0.5014, 0.4988, 0.5793], ["Si", 0.6645, 0.831, 0.5752], ["Si", 0.5039, 0.0002, 0.5755], ["Si", 0.6656, 0.3281, 0.5764], ["Si", 0.833, 0.6657, 0.5755], ["Si", 0.8348, 0.167, 0.5756], ["C", 0.1663, 0.6682, 0.5658], ["C", 0.3364, 0.0008, 0.5639], ["C", 0.1643, 0.1632, 0.5647], ["C", 0.3343, 0.4985, 0.5651], ["C", 0.4991, 0.8318, 0.5638], ["C", 0.5001, 0.3318, 0.5648], ["C", 0.666, 0.6645, 0.5633], ["C", 0.8318, 0.9998, 0.5628], ["C", 0.6686, 0.1664, 0.5624], ["C", 0.8341, 0.4981, 0.5656], ["C", 0.0014, 0.8327, 0.5639], ["C", 0.0025, 0.3352, 0.5652], ["Si", 0.1662, 0.6666, 0.5253], ["Si", 0.3337, 0.9999, 0.5242], ["Si", 0.1661, 0.1662, 0.5246], ["Si", 0.3335, 0.4996, 0.5252], ["Si", 0.4994, 0.8325, 0.5241], ["Si", 0.4997, 0.3331, 0.5247], ["Si", 0.6657, 0.6656, 0.524], ["Si", 0.8332, 0.0002, 0.5236], ["Si", 0.6668, 0.1666, 0.5234], ["Si", 0.8338, 0.4995, 0.5247], ["Si", 0.0007, 0.8333, 0.5241], ["Si", 0.0011, 0.3345, 0.5249], ["C", 0.1667, 0.5, 0.5111], ["C", 0.3333, 0.8333, 0.5111], ["C", 0.1667, 1.0, 0.5111], ["C", 0.3333, 0.3333, 0.5111], ["C", 0.5, 0.6667, 0.5111], ["C", 0.5, 0.1667, 0.5111], ["C", 0.6667, 0.5, 0.5111], ["C", 0.8333, 0.8333, 0.5111], ["C", 0.6667, 1.0, 0.5111], ["C", 0.8333, 0.3333, 0.5111], ["C", 0.0, 0.6667, 0.5111], ["C", 0.0, 0.1667, 0.5111], ["Si", 0.1667, 0.5, 0.4712], ["Si", 0.3333, 0.8333, 0.4712], ["Si", 0.1667, 1.0, 0.4712], ["Si", 0.3333, 0.3333, 0.4712], ["Si", 0.5, 0.6667, 0.4712], ["Si", 0.5, 0.1667, 0.4712], ["Si", 0.6667, 0.5, 0.4712], ["Si", 0.8333, 0.8333, 0.4712], ["Si", 0.6667, 1.0, 0.4712], ["Si", 0.8333, 0.3333, 0.4712], ["Si", 0.0, 0.6667, 0.4712], ["Si", 0.0, 0.1667, 0.4712], ["C", 0.1667, 0.6667, 0.4579], ["C", 0.3333, 0.0, 0.4579], ["C", 0.1667, 0.1667, 0.4579], ["C", 0.3333, 0.5, 0.4579], ["C", 0.5, 0.8333, 0.4579], ["C", 0.5, 0.3333, 0.4579], ["C", 0.6667, 0.6667, 0.4579], ["C", 0.8333, 0.0, 0.4579], ["C", 0.6667, 0.1667, 0.4579], ["C", 0.8333, 0.5, 0.4579], ["C", 0.0, 0.8333, 0.4579], ["C", 0.0, 0.3333, 0.4579], ["Si", 0.1667, 0.6667, 0.4181], ["Si", 0.3333, 0.0, 0.4181], ["Si", 0.1667, 0.1667, 0.4181], ["Si", 0.3333, 0.5, 0.4181], ["Si", 0.5, 0.8333, 0.4181], ["Si", 0.5, 0.3333, 0.4181], ["Si", 0.6667, 0.6667, 0.4181], ["Si", 0.8333, 0.0, 0.4181], ["Si", 0.6667, 0.1667, 0.4181], ["Si", 0.8333, 0.5, 0.4181], ["Si", 0.0, 0.8333, 0.4181], ["Si", 0.0, 0.3333, 0.4181], ["C", 1.0, 0.5, 0.405], ["C", 0.1667, 0.8333, 0.405], ["C", 0.0, 0.0, 0.405], ["C", 0.1667, 0.3333, 0.405], ["C", 0.3333, 0.6667, 0.405], ["C", 0.3333, 0.1667, 0.405], ["C", 0.5, 0.5, 0.405], ["C", 0.6667, 0.8333, 0.405], ["C", 0.5, 1.0, 0.405], ["C", 0.6667, 0.3333, 0.405], ["C", 0.8333, 0.6667, 0.405], ["C", 0.8333, 0.1667, 0.405], ["Si", 1.0, 0.5, 0.3651], ["Si", 0.1667, 0.8333, 0.3651], ["Si", 0.0, 0.0, 0.3651], ["Si", 0.1667, 0.3333, 0.3651], ["Si", 0.3333, 0.6667, 0.3651], ["Si", 0.3333, 0.1667, 0.3651], ["Si", 0.5, 0.5, 0.3651], ["Si", 0.6667, 0.8333, 0.3651], ["Si", 0.5, 1.0, 0.3651], ["Si", 0.6667, 0.3333, 0.3651], ["Si", 0.8333, 0.6667, 0.3651], ["Si", 0.8333, 0.1667, 0.3651], ["C", 0.1667, 0.6667, 0.3518], ["C", 0.3333, 0.0, 0.3518], ["C", 0.1667, 0.1667, 0.3518], ["C", 0.3333, 0.5, 0.3518], ["C", 0.5, 0.8333, 0.3518], ["C", 0.5, 0.3333, 0.3518], ["C", 0.6667, 0.6667, 0.3518], ["C", 0.8333, 0.0, 0.3518], ["C", 0.6667, 0.1667, 0.3518], ["C", 0.8333, 0.5, 0.3518], ["C", 0.0, 0.8333, 0.3518], ["C", 0.0, 0.3333, 0.3518], ["H", 0.1667, 0.6667, 0.3293], ["H", 0.3333, 0.0, 0.3293], ["H", 0.1667, 0.1667, 0.3293], ["H", 0.3333, 0.5, 0.3293], ["H", 0.5, 0.8333, 0.3293], ["H", 0.5, 0.3333, 0.3293], ["H", 0.6667, 0.6667, 0.3293], ["H", 0.8333, 0.0, 0.3293], ["H", 0.6667, 0.1667, 0.3293], ["H", 0.8333, 0.5, 0.3293], ["H", 0.0, 0.8333, 0.3293], ["H", 0.0, 0.3333, 0.3293], ["Si", 0.0006, 0.5015, 0.0002], ["Si", 0.162, 0.83, 0.0007], ["Si", 0.9946, 0.9963, 0.0004], ["Si", 0.1722, 0.3408, 0.998], ["Si", 0.3284, 0.667, 0.9997], ["Si", 0.3279, 0.1669, 0.9991], ["Si", 0.4997, 0.5032, 0.9997], ["Si", 0.6699, 0.8332, 0.0002], ["Si", 0.5012, 0.0024, 0.0064], ["Si", 0.6671, 0.3332, 0.9973], ["Si", 0.8304, 0.6661, 0.0005], ["Si", 0.8359, 0.1651, 0.9989], ["C", 0.165, 0.6669, 0.0144], ["C", 0.3313, 0.9998, 0.0124], ["C", 0.1629, 0.1678, 0.012], ["C", 0.3335, 0.5043, 0.0133], ["C", 0.5, 0.8331, 0.0118], ["C", 0.4984, 0.3315, 0.0119], ["C", 0.6665, 0.6673, 0.0143], ["C", 0.832, 0.9998, 0.0141], ["C", 0.6682, 0.1683, 0.0128], ["C", 0.8325, 0.4997, 0.0122], ["C", 0.9994, 0.8327, 0.0138], ["C", 0.0021, 0.3354, 0.0121], ["Si", 0.1655, 0.6656, 0.0534], ["Si", 0.3327, 0.0002, 0.0535], ["Si", 0.1657, 0.1677, 0.0523], ["Si", 0.3326, 0.5004, 0.0527], ["Si", 0.5003, 0.8325, 0.0534], ["Si", 0.4998, 0.3331, 0.0521], ["Si", 0.667, 0.6668, 0.0532], ["Si", 0.8336, 0.9999, 0.0531], ["Si", 0.6673, 0.1676, 0.0532], ["Si", 0.8328, 0.5, 0.0525], ["Si", 0.9994, 0.8326, 0.0532], ["Si", 0.0011, 0.3337, 0.0523], ["C", 0.1667, 0.5, 0.0662], ["C", 0.3333, 0.8333, 0.0662], ["C", 0.1667, 1.0, 0.0662], ["C", 0.3333, 0.3333, 0.0662], ["C", 0.5, 0.6667, 0.0662], ["C", 0.5, 0.1667, 0.0662], ["C", 0.6667, 0.5, 0.0662], ["C", 0.8333, 0.8333, 0.0662], ["C", 0.6667, 1.0, 0.0662], ["C", 0.8333, 0.3333, 0.0662], ["C", 0.0, 0.6667, 0.0662], ["C", 0.0, 0.1667, 0.0662], ["Si", 0.1667, 0.5, 0.1061], ["Si", 0.3333, 0.8333, 0.1061], ["Si", 0.1667, 1.0, 0.1061], ["Si", 0.3333, 0.3333, 0.1061], ["Si", 0.5, 0.6667, 0.1061], ["Si", 0.5, 0.1667, 0.1061], ["Si", 0.6667, 0.5, 0.1061], ["Si", 0.8333, 0.8333, 0.1061], ["Si", 0.6667, 1.0, 0.1061], ["Si", 0.8333, 0.3333, 0.1061], ["Si", 0.0, 0.6667, 0.1061], ["Si", 0.0, 0.1667, 0.1061], ["C", 0.1667, 0.6667, 0.1194], ["C", 0.3333, 0.0, 0.1194], ["C", 0.1667, 0.1667, 0.1194], ["C", 0.3333, 0.5, 0.1194], ["C", 0.5, 0.8333, 0.1194], ["C", 0.5, 0.3333, 0.1194], ["C", 0.6667, 0.6667, 0.1194], ["C", 0.8333, 0.0, 0.1194], ["C", 0.6667, 0.1667, 0.1194], ["C", 0.8333, 0.5, 0.1194], ["C", 0.0, 0.8333, 0.1194], ["C", 0.0, 0.3333, 0.1194], ["Si", 0.1667, 0.6667, 0.1591], ["Si", 0.3333, 0.0, 0.1591], ["Si", 0.1667, 0.1667, 0.1591], ["Si", 0.3333, 0.5, 0.1591], ["Si", 0.5, 0.8333, 0.1591], ["Si", 0.5, 0.3333, 0.1591], ["Si", 0.6667, 0.6667, 0.1591], ["Si", 0.8333, 0.0, 0.1591], ["Si", 0.6667, 0.1667, 0.1591], ["Si", 0.8333, 0.5, 0.1591], ["Si", 0.0, 0.8333, 0.1591], ["Si", 0.0, 0.3333, 0.1591], ["C", 1.0, 0.5, 0.1723], ["C", 0.1667, 0.8333, 0.1723], ["C", 0.0, 0.0, 0.1723], ["C", 0.1667, 0.3333, 0.1723], ["C", 0.3333, 0.6667, 0.1723], ["C", 0.3333, 0.1667, 0.1723], ["C", 0.5, 0.5, 0.1723], ["C", 0.6667, 0.8333, 0.1723], ["C", 0.5, 1.0, 0.1723], ["C", 0.6667, 0.3333, 0.1723], ["C", 0.8333, 0.6667, 0.1723], ["C", 0.8333, 0.1667, 0.1723], ["Si", 1.0, 0.5, 0.2122], ["Si", 0.1667, 0.8333, 0.2122], ["Si", 0.0, 0.0, 0.2122], ["Si", 0.1667, 0.3333, 0.2122], ["Si", 0.3333, 0.6667, 0.2122], ["Si", 0.3333, 0.1667, 0.2122], ["Si", 0.5, 0.5, 0.2122], ["Si", 0.6667, 0.8333, 0.2122], ["Si", 0.5, 1.0, 0.2122], ["Si", 0.6667, 0.3333, 0.2122], ["Si", 0.8333, 0.6667, 0.2122], ["Si", 0.8333, 0.1667, 0.2122], ["C", 0.1667, 0.6667, 0.2254], ["C", 0.3333, 0.0, 0.2254], ["C", 0.1667, 0.1667, 0.2254], ["C", 0.3333, 0.5, 0.2254], ["C", 0.5, 0.8333, 0.2254], ["C", 0.5, 0.3333, 0.2254], ["C", 0.6667, 0.6667, 0.2254], ["C", 0.8333, 0.0, 0.2254], ["C", 0.6667, 0.1667, 0.2254], ["C", 0.8333, 0.5, 0.2254], ["C", 0.0, 0.8333, 0.2254], ["C", 0.0, 0.3333, 0.2254], ["H", 0.1667, 0.6667, 0.248], ["H", 0.3333, 0.0, 0.248], ["H", 0.1667, 0.1667, 0.248], ["H", 0.3333, 0.5, 0.248], ["H", 0.5, 0.8333, 0.248], ["H", 0.5, 0.3333, 0.248], ["H", 0.6667, 0.6667, 0.248], ["H", 0.8333, 0.0, 0.248], ["H", 0.6667, 0.1667, 0.248], ["H", 0.8333, 0.5, 0.248], ["H", 0.0, 0.8333, 0.248], ["H", 0.0, 0.3333, 0.248], ["O", 0.0015, 0.5022, 0.6148], ["O", 0.476, 0.6091, 0.7955], ["Ca", 0.3393, 0.5057, 0.6419], ["O", 0.9726, 0.5583, 0.8181], ["Si", 0.8246, 0.8239, 0.9526], ["O", 0.7503, 0.9374, 0.6909], ["O", 0.0898, 0.0915, 0.9225], ["Ca", 0.2926, 0.1299, 0.6928], ["O", 0.6683, 0.3029, 0.6116], ["O", 0.4674, 0.5574, 0.8494], ["Si", 0.2695, 0.4147, 0.9316], ["O", 0.3554, 0.4117, 0.6863], ["O", 0.8109, 0.8054, 0.919], ["O", 0.8779, 0.9491, 0.7355], ["Si", 0.3398, 0.0937, 0.8249], ["O", 0.5151, 0.7354, 0.6637], ["O", 0.0437, 0.1369, 0.6956], ["Si", 0.9517, 0.9638, 0.7658], ["O", 0.0054, 0.5208, 0.8739], ["Ca", 0.3551, 0.3763, 0.7726], ["Ca", 0.0237, 0.3996, 0.788], ["O", 0.3982, 0.1688, 0.8551], ["O", 0.0771, 0.1475, 0.8716], ["Si", 0.9176, 0.4395, 0.8436], ["Si", 0.366, 0.8292, 0.8448], ["O", 0.9393, 0.1022, 0.7796], ["Ca", 0.1794, 0.0082, 0.8767], ["O", 0.3437, 0.3124, 0.9243], ["O", 0.6826, 0.1537, 0.6571], ["Si", 0.6737, 0.1588, 0.6245], ["O", 0.7692, 0.7727, 0.8642], ["O", 0.8231, 0.6782, 0.9656], ["O", 0.7773, 0.0201, 0.822], ["O", 0.8301, 0.6819, 0.6108], ["Ca", 0.5293, 0.1142, 0.7719], ["O", 0.0224, 0.5241, 0.9648], ["O", 0.1958, 0.3659, 0.9639], ["Ca", 0.7503, 0.2965, 0.6928], ["O", 0.7736, 0.2207, 0.7845], ["O", 0.373, 0.9514, 0.8225], ["Si", 0.2475, 0.0184, 0.6336], ["O", 0.1225, 0.0171, 0.6529], ["O", 0.6857, 0.8301, 0.9657], ["O", 0.9555, 0.3143, 0.8361], ["Ca", 0.8796, 0.3114, 0.9334], ["O", 0.1211, 0.0045, 0.7621], ["Ca", 0.5666, 0.3994, 0.8572], ["O", 0.3004, 0.1425, 0.9656], ["O", 0.3399, 0.6719, 0.6122], ["Si", 0.5102, 0.4585, 0.7025], ["O", 0.8179, 0.1617, 0.6106], ["Si", 0.7672, 0.0683, 0.7897], ["Si", 0.8847, 0.0603, 0.7107], ["Ca", 0.6923, 0.779, 0.8185], ["O", 0.9902, 0.7542, 0.8885], ["O", 0.3594, 0.024, 0.6567], ["O", 0.5137, 0.4975, 0.6133], ["Si", 0.0935, 0.6796, 0.8866], ["O", 0.2335, 0.832, 0.7647], ["O", 0.3109, 0.0483, 0.9149], ["Ca", 0.3785, 0.7174, 0.767], ["O", 0.4162, 0.2026, 0.7989], ["O", 0.7022, 0.5469, 0.8961], ["O", 0.326, 0.1556, 0.6117], ["Ca", 0.5912, 0.4383, 0.9363], ["O", 0.2076, 0.4802, 0.7542], ["O", 0.8592, 0.1941, 0.718], ["O", 0.3761, 0.5694, 0.9194], ["O", 0.7475, 0.3548, 0.8525], ["Ca", 0.3924, 0.838, 0.6466], ["O", 0.5742, 0.3653, 0.6864], ["Ca", 0.1415, 0.3788, 0.7096], ["O", 0.2277, 0.7928, 0.8666], ["Si", 0.0265, 0.1747, 0.9014], ["O", 0.9667, 0.9603, 0.9666], ["O", 0.4837, 0.4255, 0.7352], ["O", 0.678, 0.8271, 0.61], ["Si", 0.8149, 0.819, 0.6223], ["O", 0.1627, 0.0098, 0.8259], ["Ca", 0.5321, 0.7087, 0.8879], ["O", 0.8809, 0.5057, 0.664], ["Ca", 0.0256, 0.7806, 0.6755], ["O", 0.1566, 0.6811, 0.659], ["Ca", 0.0519, 0.1669, 0.8276], ["O", 0.5303, 0.0169, 0.6103], ["O", 0.1672, 0.3218, 0.613], ["Ca", 0.6703, 0.4727, 0.6435], ["O", 0.1466, 0.6714, 0.9185], ["Si", 0.2566, 0.1363, 0.9323], ["O", 0.233, 0.3959, 0.8139], ["O", 0.5126, 0.8799, 0.8619], ["Ca", 0.0685, 0.7936, 0.8012], ["Ca", 0.7353, 0.125, 0.8589], ["O", 0.5005, 0.5122, 0.9667], ["O", 0.1128, 0.3429, 0.9141], ["Si", 0.8184, 0.7155, 0.8906], ["Si", 0.6629, 0.7739, 0.6784], ["O", 0.0661, 0.4006, 0.6627], ["O", 0.3195, 0.6801, 0.8264], ["O", 0.3751, 0.0839, 0.7364], ["O", 0.6174, 0.94, 0.776], ["Si", 0.03, 0.5214, 0.6499], ["O", 0.1369, 0.8862, 0.7138], ["O", 0.3075, 0.6821, 0.9655], ["O", 0.6812, 0.3326, 0.9636], ["O", 0.7947, 0.7853, 0.6557], ["Si", 0.3681, 0.551, 0.8229], ["Si", 0.2182, 0.9447, 0.7434], ["O", 0.8779, 0.8287, 0.7873], ["O", 0.6375, 0.6346, 0.697], ["O", 0.8604, 0.1403, 0.9012], ["O", 0.8371, 0.162, 0.9658], ["Si", 0.1631, 0.6761, 0.9521], ["Ca", 0.016, 0.1698, 0.6464], ["O", 0.1842, 0.8715, 0.6127], ["O", 0.9558, 0.9691, 0.6108], ["O", 0.1555, 0.8117, 0.9661]]}, "definitions": "The barrier for holes is the channel's valence edge less the insulator's, and that for electrons is the insulator's conduction edge less the channel's. By our own rule, the glass's valence edge passes over one filled level for every 20 anions, which in oxides usually puts it 0.2 to 0.7 eV under the highest, and with nitrogen can put it further. Its conduction edge passes over up to as many empty levels that are spread over fewer than ten atoms.", "run_times": ["r²SCAN and HSE06 on the channel's crystal (8 atoms): 8 s on 16 vCPUs (Intel Xeon).", "melt, quench and vibrations of the glass with PET-MAD, 6 runs (115 atoms): 2,171 to 2,565 s each on 4 vCPUs (AMD EPYC).", "r²SCAN relaxation of the glass in the DFT code, 6 runs (115 atoms): 167 to 772 s each on 16 vCPUs (AMD EPYC, Intel Xeon).", "levels of the glass in the DFT code, once with HSE06 and twice with dielectric-dependent PBE0, 6 runs (115 atoms): 275 to 864 s each on 16 vCPUs (AMD EPYC, Intel Xeon).", "melt and quench of the insulator on the channel with PET-MAD, 10 runs (285 atoms): 817 to 3,492 s each on 16 vCPUs (AMD EPYC, Intel Xeon).", "r²SCAN relaxation of the stack in the DFT code, 10 runs (381 atoms): 195 to 561 s each on 16 vCPUs (AMD EPYC, Intel Xeon)."]}